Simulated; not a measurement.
{"fragment": "I", "formula": "I", "covered_by": "CO*, 12 in the cell, or 9.6 a nm²", "face": "tetragonal WSi₂(112)", "about": "Part of a network of reactions for the thermal atomic layer deposition of WSi2 on itself. The slab was cut from the crystal at rev-vdW-DF2's lattice (a = 3.226, c = 7.858 Å), and is 8.4 Å thick, with its lowest 57% of atoms held and Si outermost. In rev-vdW-DF2 it had the lowest surface energy of 19 endings of 9 low-index faces that aren't polar, each in its smallest cell, at chemical potentials midway between those of the film's equilibria with its two neighbouring solids. In rev-vdW-DF2's tests of this slab with Cl, CO and an adatom, a finer k-mesh than the energies' moved an energy of adsorption by up to 0.005 eV (0.3%), a wider cell (where the site was the same) by 0.04 eV (2.4%), and more held layers by 0.09 eV (5.5%), where the percentages are of those energies' mean size. Its outer atoms shift off their symmetric places, in patterns that lie within 0.02 eV a cell of one another. The film is taken to be this form of the crystal, though it may grow in another, or be amorphous.", "method": "Plane-wave PAW DFT in our DFT code. rev-vdW-DF2 made the structures and vibrations, from starts that learned potentials proposed, and r²SCAN+rVV10, optB88-vdW and RPBE are single points on those structures. optB88-vdW is close kin to rev-vdW-DF2, so their agreement shows little. RPBE has no dispersion, so it binds large fragments too weakly, to the slab and to each other. A star marks what is adsorbed. Energies are electronic, with no zero-point energy unless they say so. PET-MAD ran with D3 dispersion. The slab is W24Si60, with its lowest 48 atoms held, in a cell of 1.24 nm² by 25 Å, with a dipole correction. Its k-mesh is 2×2 shifted for structures and 3×3 for energies, which are extrapolated from a Gaussian smearing of 0.2 eV. Each energy had a search for lower electronic states. rev-vdW-DF2's also tested for a magnet, and the other methods have spin only where it found one. In a bond or a structure the slab's atoms are marked (s) and the layer's (l), and z is from the slab's highest atom under the layer alone. Atoms count as bonded within 1.22 times the sum of their covalent radii plus 0.1 Å, and hollows of different stacking aren't told apart. Wavenumbers are with the slab held still, so by the reduced mass the stretch of a bond to one of its atoms is too low, by up to about half where that atom is much the lighter. The layer is held still too, so the stretch of a heavy atom's bond to one of its light atoms can be several times too low. The layer's copies are spectators, and whatever the equation names is added to them. Every structure has that same count, which stay whole on the slab but are arranged anew, and its energy is taken against the layer alone, as its own search arranged it, which needn't be the lowest way. What is added can squeeze the spectators into the rest of a small cell, which can cost more than on a wide face at this coverage. Only a metal atom that is added, bare or in a complex, may bond to spectators, and not if one of its ligands is their like. Any other bond to one counts as another species, and so as another step. Whether such a layer would form, or last at a process's temperature, isn't tested here.", "the_layer_alone_in_rev-vdW-DF2": {"copies_by_their_bonds": {"C to 2 Si": 5, "C to 1 W": 3, "C to 1 Si and 1 W": 3, "C to 1 Si": 1}, "it_rebuilds_the_face": "It moves atoms of the slab by up to about 1.7 Å."}, "known_errors": ["Against 9 binding energies of H, O and small molecules on Ru, Rh and Ir, derived from measurements, the mean absolute error was 0.33 eV (29% of the mean size) in rev-vdW-DF2, 0.49 (43%) in r²SCAN+rVV10, 0.33 (29%) in optB88-vdW and 0.29 (25%) in RPBE. In rev-vdW-DF2, all of them were too strong. RPBE's error is mostly that of NH₃ and two alkanes, which it binds too weakly or not at all. In rev-vdW-DF2, 7 differences between them of over 0.2 eV (0.61 on average) were 25% off, and 100% had the right sign. So rev-vdW-DF2 missed our pass mark (0.2 eV and 25%, with differences under 50% off and 85% right in sign). Trends between faces are barely tested. No measured case had a halogen, a precursor or a large ligand, or was on Mo or a compound.", "That check is of clean faces. Among spectators only two values were checked, water's binding among O on Ru and CO's barrier to burning among O on Rh (with 0.44 of a layer, against the measured 0.5), and the mean absolute error was 0.18 eV (20% of the mean size) in rev-vdW-DF2, 0.33 (37%) in r²SCAN+rVV10, 0.18 (21%) in optB88-vdW and 0.27 (30%) in RPBE. These are too few for a pass.", "A lower arrangement may exist. A fragment that is no step's reactant has seldom had such a start.", "Of 161 random states and tops on covered faces, a search twice as long from another seed found one lower by over 0.1 eV for 29 (18%), by 1.12 eV at most, and only a higher one for 25. It found one for 1 of the 2 that had none.", "In 14 random cases with no spin in the narrower cells, VASP's r²SCAN+rVV10 gave the saddles' heights over their two ends within 0.008 eV of this program's on average (1.0% of their mean size), and 0.04 eV at worst."], "search": "The learned potential PET-MAD relaxed 118 starts, and then 64 changes to the lowest. Some were set aside, as two spectators came within bonding distance (31 starts); one of the slab's atoms left its site (23 starts); it bonded to a spectator (3 starts); a spectator rose out of contact with the slab (1 start). Another learned potential relaxed the lowest again. DFT relaxed 4 of the proposed structures.", "reaction": "I(g) → I*", "its_energy_eV": {"covered": {"r²SCAN+rVV10": -2.9, "optB88-vdW": -2.76, "RPBE": -1.91, "signs": "agree"}, "clean": {"rev-vdW-DF2": -2.75, "r²SCAN+rVV10": -2.84, "optB88-vdW": -2.76, "RPBE": -2.35}}, "rise_from_the_clean_face_eV": {"r²SCAN+rVV10": -0.06, "optB88-vdW": 0.0, "RPBE": 0.44, "signs": "differ, but only by RPBE's"}, "in_rev-vdW-DF2": {"bonded": "I to 1 Si", "bonded_on_the_clean_face": "I to 1 Si", "bonds_to_the_slab_Å": {"I1–Si(s)": [2.5]}, "bader_charge_e": -0.41, "work_function_eV": {"the_layer_alone": 5.63, "with_it": 5.58}, "to_the_nearest_spectators_Å": ["I1–O(l) 3.28", "I1–C(l) 3.55", "I1–C(l) 3.58"], "structure_Å": "I1 0.00 0.00 2.49; Si(s) -1.29 0.03 0.34; O(l) 2.65 1.92 2.29; C(l) -2.24 -2.62 1.63; C(l) -3.14 0.45 0.84"}, "doubts": ["Some of these results are doubtful; see the notes after them."], "notes_on_the_results": {"doubts": ["I*, with the layer, moves an atom of the slab by about 1.56 Å, so it doesn't simply lie on the face as that was cut.", "The layer itself may not last. In rev-vdW-DF2 a structure of it in which one of the slab's atoms left its site lay 1.03 eV lower, and was set aside."]}, "run_times": ["a search for a fragment's layers with the learned potential PET-MAD (140 atoms): 8,206 s on 16 vCPUs (AMD EPYC).", "anneals by molecular dynamics, and relaxations with a learned potential, and not DFT (108 atoms): 87 s on one shared H100.", "relaxations with a learned potential, and not DFT, 2 runs (108 to 109 atoms): 2 to 6 s each on one shared H100.", "rev-vdW-DF2 relaxation of a slab in our DFT code, 9 runs (108 to 109 atoms): 169 to 382 s each on 16 vCPUs (AMD EPYC).", "rev-vdW-DF2 single point on a slab in our DFT code, with a search for lower electronic states, 5 runs (108 to 109 atoms): 22 to 569 s each on 16 vCPUs (AMD EPYC, Intel Xeon).", "a search for a fragment's poses with the learned potential PET-MAD (85 atoms): 53 s on 16 vCPUs (AMD EPYC).", "a search for a fragment's poses among spectators with the learned potential PET-MAD (109 atoms): 789 s on 16 vCPUs (AMD EPYC).", "r²SCAN+rVV10 single point on a slab in our DFT code, with a search for lower electronic states, 3 runs (108 to 109 atoms): 114 to 210 s each on 16 vCPUs (AMD EPYC, Intel Xeon).", "optB88-vdW single point on a slab in our DFT code, with a search for lower electronic states, 3 runs (108 to 109 atoms): 47 to 139 s each on 16 vCPUs (AMD EPYC, Intel Xeon).", "RPBE single point on a slab in our DFT code, with a search for lower electronic states, 3 runs (108 to 109 atoms): 37 to 75 s each on 16 vCPUs (AMD EPYC, Intel Xeon).", "rev-vdW-DF2 force constants of an adsorbate by finite differences in our DFT code (109 atoms): 147 s on 16 vCPUs (Intel Xeon)."]}